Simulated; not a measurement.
{"formula": "ZrTiGe", "space_group": "I4/mmm", "property": "magnetic moments under pressure", "method": {"name": "r²SCAN, from cells of slightly less and more volume with the shape and atoms relaxed, at 0 K", "program": "dft", "known_error": "In our tests of r²SCAN on three strongly magnetic metals, the net moment's fall with pressure was within 12% of the measured one in two of them, but three times too small in YFe₂, and in 29 crystals whose d ln m/d ln V was 1 or more, another meta-GGA found no magnetic order in half, and typically differed by a factor of two in the rest."}, "notes": ["The remaining notes are on the crystal's structure and ground state.", "r²SCAN can give a metal moments that are too large, or that the real one lacks, and can choose the wrong order."], "values": {"log_moment_slope_with_log_volume": 1.0, "hydrostatic_bulk_modulus_GPa": 131}, "structure": {"cell": {"a": 3.843, "c": 14.841}, "sites": [["Zr", "4e", 0, 0, 0.1783], ["Ti", "4c", 0, 0.5, 0], ["Ge", "4e", 0, 0, 0.3693]], "relaxed_in": "r²SCAN", "starting_structure": "a calculated one from the Alexandria database"}, "ground_state": {"method": "r²SCAN", "program": "dft", "energy_above_hull_meV_per_atom": 6, "magnetic_order": "antiferromagnetic"}, "notes_on_the_results": {"notes": ["With 2% less and more volume (steps of 0.02 in ln V), and the shape and atoms relaxed, in the same magnetic order, the pressure changes by +2.72 and −2.51 GPa, which is a bulk modulus of 131 GPa. Each 1% of volume changes a by 0.36% and c by 0.28%.", "The integral of the spin density's size, which is 0.35 μB per atom, changes by −2.00% when squeezed and by +2.00% when stretched, so d ln m/d ln V is 1.00.", "The remaining notes are on the crystal's structure and ground state.", "The crystal lies 6 meV per atom above another structure of this formula, one from our own calculations in space group P4/nmm."]}, "run_times": {"this_property": ["r²SCAN relaxation in a fixed cell, 5 runs (12 atoms, 392 k-points, spin-polarised): from 8 s to 21 s (both of those: 2 steps) on 16 vCPUs, summing to 76 s."]}}